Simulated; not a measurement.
{"formula": "BaInF5", "space_group": "P2_1/c", "property": "band gap", "method": {"name": "HSE06, without phonons or spin–orbit coupling, but for the values that name the coupling", "program": "dft"}, "caution": "The crystal's structure or ground state is in some doubt; see the notes after the results.", "structure": {"cell": {"a": 7.588, "b": 7.707, "c": 15.619, "beta": 95.66}, "sites": [["Ba", "4e", 0.003, 0.1484, 0.363], ["Ba", "4e", 0.303, 0.6547, 0.4131], ["In", "4e", 0.1923, 0.1806, 0.1247], ["In", "4e", 0.4947, 0.1196, 0.3378], ["F", "4e", 0.0073, 0.5165, 0.604], ["F", "4e", 0.0243, 0.2006, 0.705], ["F", "4e", 0.0392, 0.1705, 0.5357], ["F", "4e", 0.3107, 0.6588, 0.2428], ["F", "4e", 0.3102, 0.5022, 0.907], ["F", "4e", 0.3109, 0.6999, 0.0693], ["F", "4e", 0.3165, 0.0455, 0.2301], ["F", "4e", 0.3314, 0.1707, 0.8487], ["F", "4e", 0.3555, 0.0804, 0.0401], ["F", "4e", 0.3984, 0.1386, 0.6499]], "relaxed_in": "r²SCAN", "starting_structure": "a calculated one from the Materials Project"}, "values": {"band_gap_eV": 7.23, "gap_type": "direct", "valence_top_at": "Γ", "conduction_bottom_at": "Γ", "least_direct_gap_eV": 7.23, "band_gap_with_spin_orbit_eV": 7.23}, "ground_state": {"method": "r²SCAN", "program": "dft", "energy_above_hull_meV_per_atom": 21, "band_gap_eV": 5.84, "magnetic_order": "none"}, "notes_on_the_results": {"notes": ["Spin–orbit coupling doesn't change the gap in r²SCAN on this structure, and so is taken not to change HSE06's.", "The remaining notes are on the crystal's structure and ground state.", "Learned potentials relaxed some other structures of this formula and put them higher, and DFT didn't calculate them, so one may still be lower."], "on_the_method": {"known_error": "In our tests on 19 halides to which it gave over 6 eV, HSE06 was 2 eV narrower than the measured gap on average."}}, "run_times": {"this_property": ["HSE06 single point with band energies (56 atoms, 9 k-points, bands at 8 k-points): 53 s on 32 vCPUs (AMD EPYC).", "r²SCAN+SOC single point with band energies (56 atoms, 12 k-points, with a search for the band edges over many further k-points): 69 s on 16 vCPUs (AMD EPYC).", "Together these used 47 vCPU-minutes.", "Of these, the runs added for a study of the band edges with spin–orbit coupling (methods run: r²SCAN+SOC) used 18 vCPU-minutes.", "A calculation may also rest on runs that weren't added for it."]}}